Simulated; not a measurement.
{"formula": "MgCd2ZnTe4", "space_group": "I-4", "property": "point defect", "of": {"defect": "interstitial H"}, "method": {"name": "HSE06 supercell at one k-point, with the atoms held where r²SCAN+rVV10 left them after a search in PBEsol, and corrected for its size", "program": "VASP 6.6.1, with our DFT code for the band gap and the permittivities, and pydefect 0.10.1 for the correction", "known_error": "Hydrogen's levels were 0.09 eV from measured ones on average in eight semiconductors."}, "notes": ["Charges from +1 to −1 were calculated, in a supercell of 48 atoms whose images lie 11.9 Å apart. There, at one mean-value k-point, away from Γ, VASP relaxed ten defect structures with PBEsol, and then, with r²SCAN+rVV10, the best at each charge that the defect held. A relaxation stops, often at its first step in the second functional, once it is predicted to gain under 4 meV more in the first or 8 meV in the second, and that gain is counted. One that runs out of steps may have up to 50 meV left. The size correction (after Kumagai and Oba) uses a static permittivity of 9.5 to 9.6 by axis.", "Only its likeliest places were calculated, so a lower one may have been missed. Only the nearest neighbours are listed, so longer bonds may be left out.", "The remaining notes are on the crystal's structure and ground state.", "The gap in r²SCAN+rVV10 is typically 20 to 30% too narrow, by our tests.", "With spin–orbit coupling a gap in r²SCAN+rVV10 is usually too narrow, so it needn't be nearer the real one than the gap without."], "values": {"host_band_gap_eV": 2.14, "stable_charges": [1, -1], "transition_levels": [{"charges": "+1/-1", "above_valence_band_eV": 1.24, "below_conduction_band_eV": 0.91}]}, "structure": {"cell": {"a": 6.387, "c": 12.766}, "sites": [["Mg", "2a", 0, 0, 0], ["Cd", "2b", 0, 0, 0.5], ["Cd", "2c", 0, 0.5, 0.25], ["Zn", "2d", 0, 0.5, 0.75], ["Te", "8g", 0.2345, 0.2593, 0.8711]], "relaxed_in": "r²SCAN+rVV10", "starting_structure": "a calculated one from the Open Quantum Materials Database"}, "ground_state": {"method": "r²SCAN+rVV10", "program": "our DFT code", "energy_above_hull_meV_per_atom": 8, "magnetic_order": "none"}, "notes_on_the_results": {"notes": ["VASP then ran HSE06 on four of the defect's structures and on the perfect cell, with the atoms held. Those are the states that were stable in r²SCAN or might become so, and the hybrid hasn't tested any other charge. The valence-band top is the perfect cell's highest level, moved by r²SCAN's step from its k-point to the true top, and the gap of 2.1 eV is HSE06's by our DFT code. These values leave out spin–orbit coupling, which narrows the ground state's gap by 0.26 eV.", "As the Fermi level rises through the gap, the defect's charge goes from +1 to −1. (+1/−1) lies 1.24 eV above the valence-band top and 0.91 eV below the conduction-band bottom. It takes more than one electron at once (negative U), and there the charge 0 lies 0.55 eV higher.", "Counting from the valence-band top, the study from r²SCAN+rVV10's energies, in the same gap, has (+1/−1) at 1.10 eV.", "At a charge of +1, it has 1 Te at 1.69 Å. At a charge of −1, it has 1 Zn at 1.65 Å and 1 Mg at 2.01 Å, and one Zn atom has moved 1.3 Å towards it."]}, "run_times": {"this_property": ["Our DFT code, r²SCAN single point, 2 runs (8 atoms): 14 s (128 k-points) and 20 s (32 k-points) on 4 vCPUs.", "Our DFT code, r²SCAN single point with band energies (8 atoms, 32 k-points, bands at 49 k-points): 5 s on 16 vCPUs (AMD EPYC).", "Our DFT code, r²SCAN single point with band energies, 2 runs (8 atoms): 6 s (75 k-points, bands at 4 k-points) and 12 s (32 k-points, bands at 13 k-points) on 4 vCPUs.", "Our DFT code, HSE06 single point with band energies (8 atoms, 32 k-points, bands at 1 k-point): 43 s on 16 vCPUs (Intel Xeon).", "Our DFT code, r²SCAN DFPT Γ-point phonons, permittivity and Born charges with their ground state (8 atoms, 75 k-points, 7×7×7 k-mesh for the density and further k-points of its own for the field's response): 3.4 min on 4 vCPUs (Intel Xeon 6975P-C).", "pydefect, finite-size charge corrections, 18 runs: 2 to 3 s each on 4 vCPUs, summing to 40 s.", "Its runs, timed or not, include those on the perfect crystal, and the semilocal search for the defect's structures."]}}